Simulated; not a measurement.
{"formula": "Cs2SrPa2O7", "space_group": "I4/mmm", "property": "band gap", "method": {"name": "HSE06, without phonons or spin–orbit coupling, but for the values that name the coupling", "program": "dft", "known_error": "In our three tests on gaps that end in an empty f level, HSE06 without spin–orbit coupling lay 0 to 1.1 eV above the measured optical gap."}, "notes": ["The change that spin–orbit coupling makes to the gap is from HSE06 made self-consistent with it.", "Coordinates of k are in the reciprocal axes of the conventional cell.", "The remaining notes are on the crystal's structure and ground state.", "Few compounds of Pa have been made, so a missing competing phase is likelier than usual."], "values": {"band_gap_eV": 5.06, "gap_type": "direct", "valence_top_at": "zone-boundary point k = (0, 0, 1)", "conduction_bottom_at": "zone-boundary point k = (0, 0, 1)", "least_direct_gap_eV": 5.06, "band_gap_with_spin_orbit_eV": 4.6, "gap_type_with_spin_orbit": "indirect, but nearly direct", "least_direct_gap_with_spin_orbit_eV": 4.62}, "structure": {"cell": {"a": 4.405, "c": 23.839}, "sites": [["Cs", "4e", 0, 0, 0.194], ["Sr", "2a", 0, 0, 0], ["Pa", "4e", 0, 0, 0.4091], ["O", "2b", 0, 0, 0.5], ["O", "4e", 0, 0, 0.324], ["O", "8g", 0, 0.5, 0.0782]], "relaxed_in": "r²SCAN", "starting_structure": "a calculated one from the Alexandria database"}, "ground_state": {"method": "r²SCAN", "program": "dft", "energy_above_hull_meV_per_atom": 0, "band_gap_eV": 3.51, "band_gap_with_spin_orbit_eV": 3.04, "magnetic_order": "none"}, "notes_on_the_results": {"notes": ["The conduction bands are as low at Γ, to within 0.01 eV."]}, "run_times": {"this_property": ["HSE06 single point with band energies, 2 runs (12 atoms, 25 k-points): 25 s (bands at 2 k-points) and 91 s (bands at 5 k-points) on 16 vCPUs.", "HSE06+SOC single point with band energies (12 atoms, 25 k-points, bands at 2 k-points): 2.0 min on 16 vCPUs (Intel Xeon).", "Together these used 64 vCPU-minutes."]}}